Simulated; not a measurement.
{"formula": "Cd5(BO3)3Cl", "space_group": "Cm", "property": "phonon spectrum", "method": {"name": "harmonic phonons by finite displacements in r²SCAN", "program": "Our DFT code for the forces and phonopy 4.13 for the interpolation, with our own scripts for the force constants and sums", "known_error": "In our tests of r²SCAN, 11 of 136 crystals with a measured structure had an imaginary mode, and in 7 crystals whose lowest mode was at 20i to 73i cm⁻¹, VASP's lay within 9 cm⁻¹ of it."}, "notes": ["The force constants are from frozen waves at 6 distinct wavevectors, on a superlattice that is at least 6 Å across.", "The LO–TO splitting is from Born charges and ε∞ found by perturbation theory in our DFT code with r²SCAN.", "The optical frequencies at Γ are without the shift of the longitudinal modes.", "The zone's boundary is listed only where a wave doubles the cell.", "The dispersion's lines are in the reciprocal axes of the conventional cell, and run from Γ up to the wave that doubles the primitive cell. A point with * is interpolated, which is least sure for the lowest branches, and can make a real mode imaginary. At ζ = 0 the longitudinal modes have their shift for that direction. On a superlattice under 10 Å across, a low mode with * can be off by half or more, as one was in our test of HfVGe.", "A negative frequency is an imaginary one.", "Wavevectors q are in the reciprocal axes of the conventional cell. After ≡ comes the shortest equivalent one.", "The remaining notes are on the crystal's structure and ground state.", "The gap of an oxide of Zn, Cd, In or tetravalent Sn in r²SCAN is often half the real one."], "caution": "Some of these results are doubtful; see the notes after them.", "values": {"has_imaginary_modes": true, "most_imaginary_frequency_cm-1": -40, "most_imaginary_at": "q = (0, 0, 1/2)", "highest_frequency_cm-1": 1345, "optical_frequencies_at_gamma_cm-1": [47, 54, 64, 65, 72, 83, 85, 109, 115, 117, 123, 132, 140, 159, 160, 170, 187, 198, 211, 218, 226, 242, 245, 251, 254, 277, 280, 281, 292, 296, 352, 353, 367, 561, 562, 584, 590, 605, 609, 716, 717, 729, 921, 922, 946, 1186, 1210, 1213, 1254, 1275, 1329], "highest_longitudinal_frequency_at_gamma_cm-1": 1339, "frequencies_at_zone_boundary_cm-1": {"q = (0, 0, 1/2)": [-40, 58, 79, 81, 87, 87, 95, 100, 104, 109, 111, 118, 122, 136, 145, 158, 169, 174, 185, 195, 200, 209, 229, 244, 259, 263, 279, 287, 296, 313, 314, 318, 326, 373, 377, 430, 564, 567, 578, 583, 598, 604, 736, 737, 762, 916, 918, 940, 1189, 1201, 1208, 1215, 1224, 1258], "q = (1, 0, 0) ≡ (0, 1, 0)": [-9, 32, 47, 56, 59, 65, 67, 86, 86, 97, 98, 105, 113, 123, 135, 138, 149, 166, 175, 187, 199, 213, 229, 235, 240, 240, 257, 258, 276, 277, 300, 309, 310, 354, 365, 368, 560, 561, 582, 594, 606, 609, 716, 719, 729, 921, 922, 946, 1190, 1217, 1225, 1286, 1300, 1340], "q = (1/2, 1/2, 0)": [10, 38, 52, 56, 58, 61, 66, 77, 84, 91, 103, 115, 120, 127, 137, 141, 146, 154, 162, 189, 201, 219, 220, 223, 239, 247, 256, 269, 275, 286, 295, 303, 317, 351, 364, 370, 558, 562, 584, 588, 609, 611, 716, 717, 729, 921, 922, 946, 1194, 1207, 1233, 1286, 1304, 1344], "q = (1/2, 1/2, 1/2)": [25, 45, 66, 74, 78, 86, 89, 96, 100, 106, 111, 116, 125, 148, 152, 159, 164, 170, 186, 200, 210, 214, 235, 246, 255, 261, 270, 292, 297, 300, 310, 329, 334, 369, 372, 430, 566, 567, 576, 583, 601, 602, 737, 737, 762, 917, 917, 940, 1196, 1198, 1205, 1216, 1221, 1260], "q = (1, 0, 1/2) ≡ (0, 1, 1/2)": [40, 62, 71, 73, 77, 78, 90, 93, 102, 105, 112, 115, 119, 134, 142, 160, 172, 182, 189, 193, 202, 220, 238, 241, 245, 273, 280, 286, 299, 304, 315, 316, 328, 371, 375, 431, 566, 567, 577, 583, 599, 604, 737, 737, 762, 916, 918, 940, 1187, 1201, 1212, 1217, 1217, 1262]}, "dispersion_cm-1": {"(ζ, 0, 0)": {"ζ = 0": [0, 0, 0, 49, 54, 64, 65, 74, 83, 85, 109, 115, 120, 123, 132, 141, 159, 160, 172, 187, 200, 211, 226, 229, 243, 245, 251, 270, 277, 280, 292, 293, 324, 352, 365, 373, 561, 562, 584, 591, 607, 609, 717, 717, 729, 921, 923, 946, 1190, 1213, 1254, 1275, 1311, 1329], "ζ = 1/2*": [-21, 38, 52, 53, 57, 67, 68, 75, 79, 98, 103, 114, 119, 125, 139, 140, 151, 152, 162, 192, 201, 211, 222, 225, 241, 247, 256, 268, 281, 282, 293, 304, 317, 352, 363, 370, 558, 561, 584, 589, 610, 611, 716, 717, 729, 921, 922, 946, 1200, 1202, 1234, 1286, 1303, 1344], "ζ = 2/3*": [-29, 42, 45, 56, 57, 61, 68, 78, 81, 99, 109, 112, 118, 124, 139, 145, 146, 156, 161, 189, 202, 214, 217, 227, 241, 246, 260, 262, 279, 282, 296, 307, 314, 352, 363, 369, 558, 561, 583, 590, 610, 610, 716, 718, 729, 921, 922, 946, 1194, 1208, 1231, 1288, 1300, 1344], "ζ = 1": [-9, 32, 47, 56, 59, 65, 67, 86, 86, 97, 98, 105, 113, 123, 135, 138, 149, 166, 175, 187, 199, 213, 229, 235, 240, 240, 257, 258, 276, 277, 300, 309, 310, 354, 365, 368, 560, 561, 582, 594, 606, 609, 716, 719, 729, 921, 922, 946, 1190, 1217, 1225, 1286, 1300, 1340]}, "(0, ζ, 0)": {"ζ = 0": [0, 0, 0, 47, 57, 64, 72, 77, 83, 85, 109, 115, 117, 128, 136, 140, 160, 170, 174, 188, 198, 218, 226, 242, 242, 248, 254, 268, 277, 281, 290, 296, 308, 353, 364, 367, 562, 562, 585, 590, 605, 609, 716, 719, 729, 921, 922, 946, 1186, 1210, 1252, 1275, 1298, 1339], "ζ = 1/2*": [20, 27, 36, 54, 54, 62, 71, 73, 85, 93, 100, 113, 117, 126, 135, 140, 154, 168, 174, 186, 204, 213, 227, 237, 240, 245, 254, 267, 272, 280, 295, 304, 308, 353, 365, 368, 560, 562, 583, 592, 605, 610, 716, 719, 729, 921, 922, 946, 1188, 1211, 1238, 1283, 1299, 1339], "ζ = 1": [-9, 32, 47, 56, 59, 65, 67, 86, 86, 97, 98, 105, 113, 123, 135, 138, 149, 166, 175, 187, 199, 213, 229, 235, 240, 240, 257, 258, 276, 277, 300, 309, 310, 354, 365, 368, 560, 561, 582, 594, 606, 609, 716, 719, 729, 921, 922, 946, 1190, 1217, 1225, 1286, 1300, 1340]}, "(0, 0, ζ)": {"ζ = 0": [0, 0, 0, 50, 54, 64, 65, 77, 83, 85, 111, 115, 123, 123, 132, 148, 159, 160, 175, 187, 201, 211, 218, 241, 245, 251, 251, 277, 280, 280, 292, 292, 304, 352, 357, 379, 561, 563, 584, 590, 605, 609, 717, 722, 740, 921, 922, 946, 1188, 1213, 1235, 1254, 1275, 1329], "ζ = 1/4*": [-24, 44, 48, 65, 69, 87, 91, 97, 103, 108, 115, 123, 127, 136, 137, 141, 148, 158, 193, 200, 208, 215, 225, 236, 246, 261, 263, 275, 286, 289, 297, 308, 315, 367, 369, 405, 562, 564, 581, 586, 602, 607, 728, 731, 750, 918, 919, 942, 1185, 1212, 1224, 1229, 1247, 1294], "ζ = 1/2": [-40, 58, 79, 81, 87, 87, 95, 100, 104, 109, 111, 118, 122, 136, 145, 158, 169, 174, 185, 195, 200, 209, 229, 244, 259, 263, 279, 287, 296, 313, 314, 318, 326, 373, 377, 430, 564, 567, 578, 583, 598, 604, 736, 737, 762, 916, 918, 940, 1189, 1201, 1208, 1215, 1224, 1258]}}, "density_of_states": {"bin_width_cm-1": 100, "percent_of_modes": [16, 20, 20, 9, 1, 8, 3, 6, 0, 6, 0, 2, 8, 1], "percent_imaginary": 1.0}, "mean_frequency_cm-1": null, "zero_point_energy_meV_per_atom": null, "vibrational_entropy_J_per_K_mol_atoms": null, "isochoric_heat_capacity_J_per_K_mol_atoms": null}, "structure": {"cell": {"a": 8.208, "b": 16.065, "c": 3.487, "beta": 99.17}, "sites": [["Cd", "2a", 0, 0, 0], ["Cd", "4b", 0.0722, 0.3716, 0.2532], ["Cd", "4b", 0.1982, 0.1755, 0.6018], ["B", "2a", 0.332, 0, 0.6603], ["B", "4b", 0.3796, 0.3012, 0.0217], ["O", "2a", 0.1619, 0, 0.564], ["O", "4b", 0.0181, 0.1479, 0.0365], ["O", "4b", 0.2271, 0.3202, 0.8112], ["O", "4b", 0.3892, 0.2278, 0.2287], ["O", "4b", 0.4101, 0.076, 0.7047], ["Cl", "2a", 0.7615, 0, 0.3975]], "relaxed_in": "r²SCAN", "starting_structure": "a measured one from the Crystallography Open Database"}, "ground_state": {"method": "r²SCAN", "program": "our DFT code", "energy_above_hull_meV_per_atom": 4, "magnetic_order": "none"}, "notes_on_the_results": {"notes": ["There are imaginary modes at 2 of the 6 wavevectors that were calculated. The lowest calculated mode is 40i cm⁻¹ at q = (0, 0, 1/2). It has 54% of its kinetic energy on O and 45% on Cd. O moves furthest. So the crystal would distort at 0 K, unless zero-point motion prevents it. Heat can make such a structure stable, which harmonic phonons can't show.", "The sums over the modes don't count as values, since they need every mode to be real. With every imaginary mode, which is 1.0% of all, taken as a real one of the same size, the sums over the zone give a mean frequency of 419 cm⁻¹, a zero-point energy of 78.0 meV per atom, and at 298 K an entropy of 23.2 and a heat capacity of 17.9 J/(K·mol of atoms). The lowest gap in the spectrum runs from 336 to 348 cm⁻¹."]}, "run_times": {"this_property": ["Our DFT code, r²SCAN single point (18 atoms, 120 k-points): 94 s on 4 vCPUs (Intel Xeon).", "Our DFT code, r²SCAN single point, 253 runs: from 11 s (18 atoms, 120 k-points) to 75 s (36 atoms, 60 k-points) on 16 vCPUs, summing to 2.5 h.", "Our DFT code, r²SCAN DFPT permittivity and Born charges with their ground state (18 atoms, 81 k-points, further k-points of its own for the field's response): 1.8 min on 16 vCPUs (Intel Xeon).", "phonopy, phonon spectrum and thermal properties from given force constants (18 atoms): 9 s on 4 vCPUs (AMD EPYC).", "phonopy, phonon density of states from given force constants (18 atoms): 4 s on 4 vCPUs (AMD EPYC).", "phonopy, phonon dispersion from given force constants (18 atoms): 2 s on 4 vCPUs (AMD EPYC).", "Together these used 41 vCPU-hours."]}}